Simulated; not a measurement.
{"film": "amorphous InGaZnO₄ of low density (5.53 g/cm³)", "defect": "an oxygen vacancy", "series": "Oxygen vacancies in amorphous InGaZnO₄ of low density (5.53 g/cm³), from site to site", "method": "Plane-wave PAW DFT in our DFT code, at the one k-point (¼, ¼, ¼) and at the film's own fixed lattice. r²SCAN found the structures, with the middle of a smooth cutoff at 330 eV in the searches and then at 540 eV. HSE06, DD-PBE0 and HISS are single points at those structures, at 510 eV. DD-PBE0 has 1/ε∞ = 0.292 of exact exchange, by the film's calculated ε∞, and HISS is a double range-separated hybrid. An even number of electrons was relaxed without spin, and then tested for a lower magnetic state in r²SCAN, but in the hybrids only at saddles with a narrow gap. \"HSE06, relaxed\" is no single point, but has each structure converged again in HSE06. At each charge DFT relaxed starting structures about the site, and for a full shell that stayed there a learned potential proposed more. The lowest form at the site was taken, which needn't be the lowest in the cell. Where hops were searched, it then settled, step by step, into any lower minimum that it reaches with its electrons kept, either over less than 0.2 eV or, if that minimum is no hop away, by a way no higher than its lowest hop. Values are for the settled form unless they say otherwise. A vacancy lies at that O site of the perfect film which is left over when all O are matched to those by the least movement, so it can move while trapped electrons stay on some of the same metals. An ionised one often settles at another site, and its main level then includes that move. Annealing, which wasn't done, would let an ionised one find lower sites and the glass close up further about it, and so raise its levels. A formation energy has the Fermi level at the conduction edge, counts O from ½O₂ and H from ½H₂ at rest, and has Kumagai and Oba's correction for a charge's images. A level (q/q′) is the Fermi level at which those charges tie. Levels are counted from the same method's conduction edge in the perfect cell, with its atoms at rest, so a negative one is in the gap and a positive one in the band. That edge is at Γ, from a 2×2×2 mesh. Electrons that spread over more than a quarter of the atoms are the band's, and give no value. Atoms' shares and charges, lengths and harmonic wavenumbers are r²SCAN's. A free energy adds the ideal gas and three modes for each atom that comes or goes, and no other change in the film's vibrations or edges. To see whether the glass itself had relaxed, each full shell's form was undone, with any missing O put back in the best of up to 25 holes. A form one hop away wasn't, and may include such a gain. It's the end of one of the lowest few hops, and others may end lower. In, Ga and Zn count as bonded to O within 2.65, 2.35 and 2.5 Å, and to H within 2.45, 2.2 and 2.25. A bond to O is broken or made if it passes that by 0.15 Å on both sides. Coordinates are in Å from the O, the vacant site, the H or the middle of two H.", "film's_making": "The film is modelled by 8 cubic, periodic and stoichiometric cells of 168 atoms, with no surface and no hydrogen of their own. A learned potential cooled each from a melt, at 10 K/ps from 1,900 to 700 K, in a swollen box that it then released, which left it less dense, with wider voids. r²SCAN relaxed the cells to zero pressure, though a cube keeps a shear stress of about 1 GPa, and aged them: it put a vacancy (neutral, and +2) or a proton at each O, or a hydride beside each metal atom, relaxed, undid that and relaxed again, and kept any form that was over 0.04 eV lower with no O–O or metal–metal bond. A wider search can still find lower ones. A sputtered or ALD film isn't made so, and its structure may differ.", "known_errors": "At 34 sites r²SCAN's search was repeated with twice the effort and another seed. Of their 60 forms, 49 kept their energy within 0.05 eV. Seven came out lower, by up to 0.4 eV (about 30% of r²SCAN's gap), and four higher, by up to 0.75. Forms in five compositions were relaxed again in cells eight times as large, in r²SCAN at the lower cutoff and with no new search. Some bare vacancies then gave their electrons to the band, and fell by 0.4 to 1.5 eV (30% of r²SCAN's gap or more), so the small cell can hold forms that a film wouldn't. They were all three neutral ones whose filled level lay within 0.3 eV of the conduction edge, three of 13 from there to 0.7, and seven of nine at +1 within 0.6, but none of 13 deeper forms. With electrons kept at the defect, 39 levels moved by 0.05 eV (root mean square; 4% of that gap), and 81 formation energies by 0.06, but 20 others, in which more than five atoms move over 0.5 Å, by 0.18 (15%). At the same structures, 16 r²SCAN levels differed in VASP by 0.04 eV, and 40 formation energies by 0.07 (root mean squares; 3 and 5% of the gap). From each method's conduction edge, 29 levels lay on average 0.57 eV higher in r²SCAN than in the RPA with G₀W₀'s edge, and 0.40 higher in HSE06 (19 and 14% of G₀W₀'s gap). DD-PBE0's and HISS's differed from the RPA's by 2 and 5% of it (root mean squares), though their gaps are 17% wider. Where the ionised vacancy barely stays at its site, how far it settles depends on the search. ", "lab_check": "We found no measured thermodynamic level or formation energy of this defect in an amorphous film, so those and their trends with composition are unchecked. In crystalline ZnO, each method makes the vacancy deep, with no stable +1 charge, as is observed. Its filled level's depth there was 32% (1.0 eV) less than its absorption peak's energy in HSE06, which misses our bar of 0.8 eV, and 9 to 11% less in DD-PBE0 and HISS. With no bar set, 53 neutral vacancies' filled levels in amorphous InGaZnO₄ were compared with the mean optical depths of states in two sorts of transistor, which were put down to vacancies only by comparison with DFT. On average HSE06's were 17 and 31% too shallow, DD-PBE0's 36 and 13% too deep, and HISS's within 15%. HSE06's gap of amorphous InGaZnO₄ is 21% under measured ones, and DD-PBE0's and HISS's are 8 to 9% over.", "cell": {"atoms": "In24 Ga24 Zn24 O96", "side_Å": 13.11, "film's_density_g/cm³": 5.53}, "site": "cell 1, site 145 (In3Ga), an O that was chosen at random, apart from its cell's others", "that_O_in_the_perfect_film": {"its_metals_(and_how_many_O_each_has)": "Ga at 1.90 Å (5 O), In at 2.25 Å (6 O), In at 2.25 Å (6 O), In at 2.32 Å (5 O)", "Bader_charge_e": -1.33, "electron's_potential_energy_over_the_mean_at_O_eV": 0.36, "atoms_within_3.5_Å_xyz": "O 0.00 0.00 0.00; Ga -1.27 -0.17 -1.40; In 2.16 -0.60 -0.03; In 0.55 2.11 -0.55; In -0.61 -1.97 1.07; O -2.08 -1.54 -0.30; O 1.81 1.56 1.08; O 1.96 0.84 -1.79; O -0.84 1.72 -2.10; O 1.45 -2.25 1.15; O -0.29 -1.01 -2.77; In 0.75 0.86 2.74; O -0.69 -0.71 2.82"}, "cell's_gap_eV": {"r²SCAN": 1.36, "HSE06": 2.53, "DD-PBE0": 3.64, "HISS": 3.42, "HSE06, relaxed": 2.61}, "calculated_static_permittivity_in_the_correction": 11.0, "charges": [{"charge": "+2", "starting_structures": "22", "film's_change": {"furthest_move": "Zn by 1.59 Å", "move_over_0.5_Å": "3 Zn, 11 O, 2 Ga and 2 In", "bonds_broken": "3 In–O, 1 Ga–O and 5 Zn–O", "bonds_made": "1 In–O, 1 Ga–O and 5 Zn–O"}, "atoms_within_3.5_Å_xyz": "O -1.45 -0.92 0.18; Ga -1.38 -0.18 -1.47; O 1.49 1.15 0.81; In 0.41 2.39 -0.42; O -0.77 1.56 -1.85; In 2.33 -0.83 -0.56; In -0.39 -2.18 1.50; O 1.55 -2.12 0.86; O -0.32 -0.92 -2.80; In 0.72 0.84 2.79; O 2.17 0.62 -2.11; O -0.71 -0.67 2.97", "formation_energy_eV": {"r²SCAN": 2.48, "HSE06": 2.61, "DD-PBE0": 3.59, "HISS": 3.6, "HSE06, relaxed": 2.65}, "of_which_the_images'_correction_in_r²SCAN_eV": 0.46}, {"charge": "+1", "starting_structures": "4, of which 1 trapped their charge elsewhere in the film and 2 gave electrons to the conduction band", "trapped_electrons": {"of_the_highest_filled_level": "In with 3 O has 26% (and gains 0.55 e), Zn with 5 O has 4% (and gains -0.05 e)", "closest_of_those_metals": "In–Zn at 5.47 Å, against 6.02 in the perfect film"}, "film's_change": {"furthest_move": "O by 1.74 Å", "move_over_0.5_Å": "4 O, 1 Ga and 1 In", "bonds_broken": "4 In–O and 1 Ga–O", "bonds_made": "1 Ga–O and 2 Zn–O"}, "trapped_electrons'_Kohn–Sham_level_eV": {"r²SCAN": -1.64, "HSE06": -2.4, "DD-PBE0": -3.43, "HISS": -3.1, "HSE06, relaxed": -2.31}, "formation_energy_eV": {"r²SCAN": 3.71, "HSE06": 3.77, "DD-PBE0": 4.3, "HISS": 4.46, "HSE06, relaxed": 3.78}, "of_which_the_images'_correction_in_r²SCAN_eV": 0.17}, {"charge": "0", "starting_structures": "78, of which 53 gave electrons to the conduction band, 1 trapped their charge elsewhere in the film and 8 went to another place or bonding", "trapped_electrons": {"in_a_bond_whose_level_is_mixed_with_r²SCAN's_highest_valence_state,_or_lies_under_it": "In with 3 O (and gains 0.69 e), In with 3 O (and gains 0.47 e)", "closest_of_those_metals": "In–In at 2.87 Å, against 3.28 in the perfect film"}, "film's_change": {"furthest_move": "O by 2.57 Å", "move_over_0.5_Å": "5 O, 2 Ga, 1 Zn and 2 In", "bonds_broken": "5 In–O, 1 Ga–O and 1 Zn–O", "bonds_made": "2 Ga–O and 4 Zn–O"}, "atoms_within_3.5_Å_xyz": "O -1.60 -0.61 0.14; In -0.24 -1.91 1.02; Ga -1.56 -0.05 -1.57; O 1.45 1.43 0.97; In 0.44 2.24 -0.64; In 2.42 -1.33 0.14; O 1.64 1.05 -2.02; O -1.04 1.69 -2.04; O -0.42 -1.07 -2.64; O -0.60 -0.74 2.83; In 0.70 0.91 2.81; Zn 1.58 -0.75 -2.86", "formation_energy_eV": {"r²SCAN": 2.42, "HSE06": 2.06, "DD-PBE0": 2.08, "HISS": 2.25, "HSE06, relaxed": 2.06}}], "level_(+2/0)_from_the_conduction_edge_eV": {"r²SCAN": -0.03, "HSE06": -0.28, "DD-PBE0": -0.76, "HISS": -0.67, "HSE06, relaxed": -0.29}, "stable_charge_at_the_conduction_edge,_before_any_hop": {"r²SCAN": "0", "HSE06": "0", "DD-PBE0": "0", "HISS": "0", "HSE06, relaxed": "0"}, "those_methods_agree_on_it": true, "levels_with_every_charge_at_the_chosen_site_eV": {"(+2/+1)": {"r²SCAN": 1.24, "HSE06": 1.16, "DD-PBE0": 0.71, "HISS": 0.87, "HSE06, relaxed": 1.12}, "(+1/0)": {"r²SCAN": -1.3, "HSE06": -1.72, "DD-PBE0": -2.23, "HISS": -2.21, "HSE06, relaxed": -1.71}}, "correlation_energy_U_there,_the_second_electron's_level_less_the_first's_eV": {"r²SCAN": -2.53, "HSE06": -2.87, "DD-PBE0": -2.94, "HISS": -3.07, "HSE06, relaxed": -2.84}, "notes": ["At charge +2, it settled further once its search was pooled with another in this cell.", "At charge +2, the film doesn't go back once the defect is undone, but in r²SCAN stays 0.14 eV over where it began.", "At charge 0, the first starts gave no form, so further ones moved metals or an O by 1 to 3 Å, and how fast this one arises is unknown."], "note_on_the_runs": "A run of rough relaxations has up to four, with the time of all and the steps of the longest.", "run_times": ["rough r²SCAN relaxations of a search, in our DFT code, 17 runs (167 to 168 atoms): 42 to 326 s each on 8 vCPUs (AMD EPYC).", "relaxations with a learned potential, and not DFT, 2 runs (167 atoms): 4 to 6 s each on one shared H100.", "rough r²SCAN relaxations of a search, in our DFT code, 38 runs (167 to 168 atoms): 167 to 5,534 s each on 4 vCPUs (AMD EPYC, AMD EPYC 9755, Intel Xeon).", "r²SCAN relaxation and single point, in our DFT code, 5 runs (167 to 168 atoms): 198 to 1,935 s each on 8 vCPUs (AMD EPYC, AMD EPYC 9755, Intel Xeon).", "single points in HSE06, DD-PBE0, HISS, with the search for lower states, in our DFT code, 3 runs (167 atoms): 51 to 168 s each on one H100.", "HSE06 relaxation and single point, in our DFT code, 2 runs (167 atoms): 28 to 60 s each on one H100.", "HSE06 relaxation and single point, in our DFT code (167 atoms): 468 s on 16 vCPUs (AMD EPYC).", "the molecule O₂ in each method, in our DFT code (2 atoms): 229 s on 8 vCPUs (AMD EPYC).", "r²SCAN force constants by finite differences, in our DFT code (168 atoms): 297 s on 8 vCPUs (AMD EPYC).", "r²SCAN relaxation and single point, in our DFT code (168 atoms): 12 s on one H200.", "single points in HSE06, DD-PBE0, HISS, with the search for lower states, in our DFT code (168 atoms): 39 s on one H200.", "HSE06 relaxation and single point, in our DFT code (168 atoms): 20 s on one H200.", "single points in r²SCAN, HSE06, DD-PBE0, HISS, with the search for lower states, in our DFT code (168 atoms): 120 s on one H200.", "single points in HSE06, with the search for lower states, in our DFT code (168 atoms): 39 s on one H200."]}